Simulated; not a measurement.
{"material": "an amorphous solid of 9.2% Na₂O, 10.9% K₂O, 12.3% BaO, 8.1% Al₂O₃, 2.4% SiO₂, 57.2% P₂O₅ by moles", "nominal_atomic_percent": {"Al": 3.03, "Ba": 2.31, "K": 4.09, "Na": 3.45, "O": 65.2, "P": 21.47, "Si": 0.44}, "how_its_cells_were_made": "The learned potential PET-MAD-S 1.6 cooled 6 melts of about 100 atoms (starting temperature 2600 to 3500 K) at 57 to 76 K/ps, with its pressure corrected to DFT's, to 45% of their starting temperature, and then to 300 K in a few ps. VASP, in r²SCAN+rVV10 without spin, then relaxed each glass's atoms and volume at 0 K. Springs kept the hot anions from pairing. So fast a quench leaves more disorder than a real glass has, and the composition may really crystallise or unmix.", "cell": "Number 6 of 6. One cell's values scatter about the glass's.", "atoms_in_the_cell": {"Al": 3, "Ba": 2, "K": 4, "Na": 4, "O": 65, "P": 21, "Si": 1}, "structure": {"method": "A learned potential's quench, last relaxed in r²SCAN+rVV10 by our DFT code.", "cubic_cell_side_angstrom": 11.158, "positions_angstrom": {"Al": [[7.43, 7.91, 10.81], [10.57, 9.07, 0.52], [9.27, 2.92, 4.33]], "Ba": [[3.77, 4.67, 2.05], [1.51, 7.93, 8.29]], "K": [[1.9, 3.4, 8.73], [5.03, 7.9, 3.92], [8.46, 10.42, 5.97], [9.67, 6.76, 5.74]], "Na": [[5.36, 1.82, 6.14], [7.13, 4.06, 0.69], [11.13, 0.32, 8.56], [10.13, 3.28, 10.11]], "O": [[4.1, 2.01, 10.1], [6.1, 9.15, 6.07], [5.68, 1.14, 4.04], [6.42, 5.2, 2.52], [8.6, 9.36, 0.2], [0.91, 10.62, 4.0], [2.45, 10.87, 5.87], [1.44, 4.07, 0.49], [3.26, 1.59, 7.3], [9.14, 2.19, 5.92], [9.83, 4.48, 6.7], [11.1, 10.97, 6.36], [4.55, 3.88, 8.52], [6.07, 6.91, 10.13], [10.36, 5.28, 0.54], [11.15, 10.69, 10.95], [10.3, 8.87, 4.47], [9.18, 1.61, 3.12], [3.64, 6.9, 9.37], [3.32, 7.49, 1.89], [8.41, 1.32, 9.82], [1.24, 6.26, 1.59], [6.39, 2.25, 1.8], [10.94, 3.5, 4.08], [8.0, 4.07, 4.15], [8.81, 0.48, 0.93], [3.71, 8.28, 6.54], [9.98, 8.63, 7.55], [10.66, 2.43, 7.96], [8.3, 3.15, 8.15], [8.14, 6.44, 0.4], [8.15, 7.98, 9.17], [1.29, 8.59, 0.63], [10.7, 9.9, 2.15], [2.17, 10.63, 8.38], [0.69, 1.79, 10.3], [6.51, 2.85, 9.72], [3.19, 5.69, 4.48], [4.13, 1.27, 1.99], [9.17, 2.98, 0.97], [3.28, 5.23, 7.0], [6.65, 10.9, 10.68], [1.72, 3.94, 5.62], [0.99, 6.05, 10.13], [5.36, 8.55, 8.42], [8.98, 5.61, 2.59], [4.47, 10.59, 7.29], [5.0, 4.28, 10.95], [10.52, 8.4, 9.95], [9.04, 10.32, 9.15], [1.28, 6.37, 6.11], [6.1, 8.76, 0.69], [2.12, 0.53, 0.78], [1.2, 8.24, 3.13], [7.44, 6.55, 4.39], [2.17, 3.01, 3.3], [3.14, 10.17, 2.6], [5.5, 6.11, 7.82], [5.48, 4.15, 6.19], [11.07, 1.39, 1.53], [6.11, 10.87, 2.03], [4.31, 10.55, 0.36], [1.07, 1.66, 5.13], [6.8, 1.11, 7.81], [10.09, 7.57, 1.49]], "P": [[0.07, 9.34, 3.44], [9.46, 1.69, 1.62], [1.2, 3.06, 4.4], [7.54, 5.39, 3.49], [9.38, 6.29, 1.27], [7.46, 1.97, 8.79], [3.05, 0.13, 7.36], [4.78, 4.81, 7.29], [9.6, 3.08, 7.12], [3.35, 11.14, 1.54], [4.91, 9.07, 6.94], [0.82, 5.4, 0.29], [9.43, 8.77, 8.93], [2.35, 5.45, 5.67], [5.68, 1.23, 2.57], [1.01, 0.12, 5.41], [4.95, 3.19, 9.95], [5.83, 10.23, 0.64], [1.87, 7.75, 1.75], [0.65, 0.82, 0.25], [5.06, 7.11, 9.04]], "Si": [[8.37, 10.89, 10.63]]}}, "density": {"method": "The volume that VASP's r²SCAN+rVV10 gave after the learned potential's quench.", "known_error": "It was 4% from the measured density (root mean square) in 45 oxide glasses and dense films.", "g_per_cm3": 2.78}, "thermal_conductivity": {"method": "Calculated by the harmonic theory of Allen and Feldman, in r²SCAN+rVV10 without spin, by our plane-wave PAW DFT code. That relaxed the cell's atoms again at its volume, to 0.003 eV/Å, and found its force constants by perturbation theory, at 500 eV and Γ. They were interpolated to 4×4×4 wavevectors, with the long-ranged forces of the Born charges. A mode's diffusivity sums its couplings to the others by the heat flux, and we gave that sum's delta function a Gaussian's standard deviation of 1.4 meV, which is four spacings of the lower half of the modes. The modes have Bose–Einstein statistics, and the structure is frozen at every temperature. Anharmonicity, the long free paths of sound waves, any electrons' heat and a film's interfaces are left out.", "known_error": "It usually reads low, and it failed its check on films. For about 55 bulk oxide glasses at room temperature, it gave a median 0.8 of the measured value, and 0.65 to 1.1 for eight in ten. About a quarter of those were measured as diffusivities, which we multiplied by our own heat capacities. For 19 oxide and nitride films the median was 0.8 too, but that range was 0.5 to 1.6, and it predicted the changes between one laboratory's films no better than assuming none. In–Zn and In–Ga–Zn oxides read 0.45 to 0.75, and no oxide of Hf or Zr could be checked. Other temperatures are nearly unchecked, and the cold values can be much lower still, as Si₃N₄'s was at 100 K.", "at_300_k_w_per_m_k": 0.525, "along_x_y_and_z_at_300_k_w_per_m_k": [0.564, 0.525, 0.485], "by_temperature_w_per_m_k": {"100 K": 0.317, "150 K": 0.396, "200 K": 0.451, "250 K": 0.492, "300 K": 0.525, "400 K": 0.572, "500 K": 0.603, "600 K": 0.624}}, "dielectric_response": {"method": "Perturbation theory in r²SCAN+rVV10 by our DFT code, on a shifted 2×2×2 mesh, with the ions' part from the harmonic modes at Γ. One soft mode can dominate that part in a cell.", "known_error": "These weren't themselves checked against measurements. In 356 oxide cells both constants were a median 2% above those of a method in VASP, whose static constant erred by about 25% against measured oxides. That one was 1.6 to 1.8 times too high for five of nine films with much La or Zr, and only 0.4 to 0.6 of the four highest measured constants, those of Nb₂O₅, SrTa₂O₆, LaLuO₃ and a bismuth borate.", "electronic_dielectric_constant": 2.35, "static_dielectric_constant": 6.09, "mean_born_charges_e": {"Al": 2.97, "Ba": 2.69, "K": 1.24, "Na": 1.11, "O": -1.52, "P": 3.42, "Si": 3.57}}, "run_times": ["r²SCAN+rVV10 relaxation, perturbation theory with a field and Allen–Feldman sums in our DFT code (100 atoms): 470 s on 16 vCPUs (AMD EPYC)."]}